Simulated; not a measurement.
{"formula": "FeIn2O4", "space_group": "I4_1/amd", "property": "refractive index and optical absorption", "method": {"name": "r²SCAN+U by independent particles, moved to HSE06's gap, without excitons, local fields, phonons or spin–orbit coupling", "program": "dft", "known_error": "We have no test on magnets, and in our tests on 54 other crystals with direct gaps over 1.2 eV, it missed the refractive index measured below the gap by 3% on average."}, "notes": ["Those differ slightly, which adds to the error of any difference between the runs, and can by itself fail a check.", "In a magnet one shift for all transitions is crude, and those within an ion's own shell, which colour many such crystals, are missing.", "Spin–orbit coupling, which is left out, may change the gap and this spectrum.", "HSE06 can hold up moments and open a false gap in a compound that is really a metal, as many with one d electron or a mixed valence are.", "The onsets share the error of HSE06's gap. In our tests on 44 magnetic insulators of 3d metals, HSE06 missed the measured gap, mostly an edge of absorption, by 0.7 eV on average, and was usually too wide.", "The remaining notes are on the crystal's structure and ground state.", "In our tests on oxides, the gap in r²SCAN with a U missed measured ones by 0.5 eV on average, and was about as often too wide as too narrow.", "r²SCAN+U can choose the wrong magnetic order, or give one to a crystal that really has none."], "caution": "Some of these results are doubtful; see the notes after them.", "values": {"refractive_index_at_long_wavelengths": 2.0, "electronic_permittivity": 3.98, "refractive_index_at_589_nm": 2.07, "refractive_index_at_589_nm_by_polarisation": {"across c": 2.07, "along c": 2.06}, "birefringence_at_long_wavelengths": 0.011, "birefringence_at_589_nm": 0.014, "abbe_number": null, "onset_of_direct_absorption_at_1_per_μm_eV": 2.63, "onset_above_band_gap_eV": 1.69, "onset_of_direct_absorption_at_10_per_μm_eV": 4.07, "direct_absorption_at_589_nm_per_μm": 0.019, "efficiency_of_an_ideal_solar_cell_0.5_μm_thick_by_direct_absorption_percent": 2.7}, "structure": {"origin_choice": 2, "cell": {"a": 6.308, "c": 9.142}, "sites": [["Fe", "4a", 0, 0.75, 0.125], ["In", "8d", 0, 0, 0.5], ["O", "16h", 0, 0.0119, 0.261]], "relaxed_in": "r²SCAN+U (U = 2.5 eV on Fe)", "starting_structure": "a calculated one from the Open Quantum Materials Database"}, "ground_state": {"method": "r²SCAN+U", "program": "dft", "energy_above_hull_meV_per_atom": 36, "magnetic_order": "antiferromagnetic"}, "notes_on_the_results": {"notes": ["Every transition is moved up by 0.53 eV, which makes the least direct gap 1.09 eV, as in HSE06. The band gap in HSE06 is 0.94 eV, and without phonons nothing is absorbed between the two.", "The transition across r²SCAN+U's least direct gap, at Γ, is forbidden or nearly so: its Kane energy 2|p|²/m is under 0.01 eV. The first transition at that point whose mean Kane energy is 1 eV or more lies 1.51 eV higher.", "Direct absorption that is under 1 per μm, but can still matter in a thick piece, begins at the least direct gap of 1.09 eV.", "Light of 589 nm lies above the direct gap, so the index there is the real part of a complex one, which we haven't tested and which can change fast with the wavelength. The mean index rises by 0.0930 from 656 to 486 nm, for an Abbe number of 11.5, which doesn't count, since the crystal absorbs at or near those wavelengths.", "Sunlight (AM1.5G) offers 51.2 mA/cm² above the band gap of 0.94 eV, of which a film 500 nm thick on a mirror, with no reflection at its front, absorbs 4.9 by direct transitions. With only the radiative loss of a perfect absorber with that gap, a film's efficiency would be 2.7%.", "The remaining notes are on the crystal's structure and ground state.", "The lowest calculated mixture of competing phases rests on the fitted energy of Fe, with which that metal's compounds are usually off by 0.1 eV for each of its atoms, and seldom by over 0.3. Alloys and other metal-rich compounds of Fe are left out in r²SCAN+U, and one of them might lower the mixture."]}, "run_times": {"this_property": ["HSE06 single point with band energies (14 atoms, 75 k-points, bands at 4 k-points, spin-polarised): 70 s on 16 vCPUs (AMD EPYC).", "PBEsol+U single point, 2 runs (14 atoms, 16 k-points, spin-polarised): 8 s each on 4 vCPUs (AMD EPYC).", "PBEsol+U search for the lowest filling of the orbitals (14 atoms, 16 k-points, spin-polarised, light settings): 10 s on 4 vCPUs (AMD EPYC).", "HSE06 single point with band energies (14 atoms, 75 k-points, bands at 4 k-points, spin-polarised): 3.5 min on 16 vCPUs (AMD EPYC).", "r²SCAN+U single point with independent-particle optics, 2 runs (14 atoms, 200 k-points, spin-polarised): 59 s (1 k-point for the optics, 29 empty bands) and 11 min (51 empty bands) on 4 vCPUs (AMD EPYC).", "Together these used 2.1 vCPU-hours."]}}